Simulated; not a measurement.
{"formula": "TlMnUS3", "space_group": "Cmcm", "property": "Bader charges", "method": {"name": "r²SCAN, with Bader's analysis of the density", "program": "our DFT code", "known_error": "In our tests on over 100 crystals, our DFT code's and VASP's mean charges of an element differed by 0.01 e in the median, and by about 0.3 e at most, in perchlorates, where our DFT code's match a calculation with all the electrons."}, "notes": ["Sites are numbered by element in the order of the structure's list, and are given only where an element's atoms differ by 0.05 e or more.", "A Bader charge is not an oxidation state: in a salt it's usually smaller, and in an alloy it also counts how the atoms share the space.", "Our own script averages the atoms' charges, and gives any maximum of the density on a bond between two like atoms of a non-metal or metalloid to those atoms.", "Electrons between the atoms, as in an electride, count as an atom's unless the density has a maximum there.", "The values leave out spin–orbit coupling.", "The remaining notes are on the crystal's structure and ground state.", "A partly filled 5f shell has several states in r²SCAN, and a calculation can end in one that is up to 0.1 eV per atom above the lowest, with another gap and another ranking of the magnetic orders.", "The ground state's moments on uranium are the spins alone, without the orbital moments that spin–orbit coupling brings. The real moments on uranium, and their order, may be quite different, or they may vanish.", "r²SCAN puts the filled 5f levels of uranium too high and the empty ones too low, which can close a gap.", "Without a U, r²SCAN can turn an insulating sulfide or selenide with moments into a metal, as r²SCAN did GaV₄S₈ in our tests, though most such metals had no gap in HSE06 either.", "r²SCAN can give a metal moments that are too large, or that the real one lacks, and can choose the wrong order."], "caution": "The crystal's structure or ground state is in some doubt; see the notes after the results.", "values": {"mean_charges_e": {"Tl": 0.66, "Mn": 1.04, "U": 1.95, "S": -1.22}, "charges_of_unlike_sites_e": {"S1": -1.26, "S2": -1.19}, "mean_basin_volumes_Å3": {"Tl": 31.2, "Mn": 12.9, "U": 20.6, "S": 29.5}}, "structure": {"cell": {"a": 4.061, "b": 14.008, "c": 10.784}, "sites": [["Tl", "4c", 0, 0.2566, 0.25], ["Mn", "4c", 0, 0.5414, 0.25], ["U", "4a", 0, 0, 0], ["S", "4c", 0, 0.9443, 0.25], ["S", "8f", 0, 0.3729, 0.5621]], "relaxed_in": "r²SCAN", "starting_structure": "a calculated one from the Alexandria database"}, "ground_state": {"method": "r²SCAN", "program": "our DFT code", "energy_above_hull_meV_per_atom": 47, "magnetic_order": "antiferromagnetic", "kind_of_order_is_decided_in_this_method": false}, "notes_on_the_results": {"notes": ["The remaining notes are on the crystal's structure and ground state.", "The magnetic order is undecided, since the lowest states are too close to rank with confidence."]}, "run_times": {"this_property": ["Our DFT code, r²SCAN single point with Bader charges (24 atoms, 144 k-points, spin-polarised): 2.5 min on 16 vCPUs (Intel Xeon)."]}}